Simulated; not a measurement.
{"formula": "Sc3MgO", "space_group": "Cm", "property": "electric field gradients and quadrupole couplings", "method": {"name": "r²SCAN", "program": "dft", "known_error": "In our tests on 74 crystals, none a known magnet or with a U, 83 quadrupole couplings lay typically 10% from the measured ones, but small ones can be far off, and in four salts with nearly degenerate d orbitals Fe's Mössbauer splittings were mostly 1.6 to 3 times too large."}, "notes": ["The gradients are for atoms at rest. Vzz is the tensor's principal value of largest size. A coupling is the size of eQVzz/h, for the isotope's tabulated quadrupole moment Q (Stone, IAEA, INDC(NDS)-0833, 2021). A site's number counts its element's sites in the structure's order.", "The gradients are those of the magnetic state, whose order, uneven filling of the orbitals or slight distortion can give a site a gradient or an asymmetry that the structure's symmetry forbids. Where it makes a site's atoms differ, the largest is given. An NQR line leaves out the hyperfine field of that order, which would split it."], "caution": "The crystal's structure or ground state is in some doubt; see the notes after the results.", "values": {"sites": {"Sc1": {"Vzz_1e21_V_per_m2": -4.65, "asymmetry": 0.41, "Vzz_axis": "at 15° to its shortest bond (to O)", "isotope": "45Sc", "quadrupole_coupling_size_MHz": 24.7, "highest_NQR_line_MHz": 5.21}, "Sc2": {"Vzz_1e21_V_per_m2": -6.53, "asymmetry": 0.13, "Vzz_axis": "towards a neighbouring O", "isotope": "45Sc", "quadrupole_coupling_size_MHz": 34.7, "highest_NQR_line_MHz": 7.43}, "Sc3": {"Vzz_1e21_V_per_m2": -6.68, "asymmetry": 0.05, "Vzz_axis": "towards a neighbouring O", "isotope": "45Sc", "quadrupole_coupling_size_MHz": 35.5, "highest_NQR_line_MHz": 7.61}, "Sc4": {"Vzz_1e21_V_per_m2": 1.39, "asymmetry": 0.33, "Vzz_axis": "at 83° to its shortest bond (to O)", "isotope": "45Sc", "quadrupole_coupling_size_MHz": 7.4, "highest_NQR_line_MHz": 1.57}, "Mg1": {"Vzz_1e21_V_per_m2": 1.41, "asymmetry": 0.52, "isotope": "25Mg", "quadrupole_coupling_size_MHz": 6.79, "highest_NQR_line_MHz": 1.94}, "Mg2": {"Vzz_1e21_V_per_m2": 2.08, "asymmetry": 0.01, "isotope": "25Mg", "quadrupole_coupling_size_MHz": 10.0, "highest_NQR_line_MHz": 3.0}, "O1": {"Vzz_1e21_V_per_m2": -1.18, "asymmetry": 0.26, "isotope": "17O", "quadrupole_coupling_size_MHz": 0.733, "highest_NQR_line_MHz": 0.217}, "O2": {"Vzz_1e21_V_per_m2": -0.89, "asymmetry": 0.07, "isotope": "17O", "quadrupole_coupling_size_MHz": 0.553, "highest_NQR_line_MHz": 0.166}}}, "structure": {"cell": {"a": 10.618, "b": 6.496, "c": 5.799, "beta": 90.6}, "sites": [["Sc", "2a", 0, 0, 0], ["Sc", "2a", 0.243, 0, 0.6501], ["Sc", "4b", 0.2494, 0.2525, 0.1644], ["Sc", "4b", 0.4866, 0.2559, 0.4751], ["Mg", "2a", 0.5028, 0, 0.9869], ["Mg", "2a", 0.7404, 0, 0.6483], ["O", "2a", 0.1937, 0, 0.9802], ["O", "2a", 0.8749, 0, 0.2927]], "relaxed_in": "r²SCAN", "starting_structure": "a calculated one from the Alexandria database"}, "ground_state": {"method": "r²SCAN", "program": "dft", "energy_above_hull_meV_per_atom": 98, "magnetic_order": "ferromagnetic", "kind_of_order_is_decided_in_this_method": false}, "notes_on_the_results": {"notes": ["At Mg1, Mg2, O1 and O2, a coarser mesh of k-points may change the gradient by up to a quarter, or by 0.04 × 10²¹ V/m² where it is small.", "The remaining notes are on the crystal's structure and ground state.", "The crystal lies 98 meV per atom above another structure of this formula, one from OQMD in space group Pm-3m.", "The magnetic order is undecided, since the lowest states are too close to rank with confidence. DFT often gives a metal weak moments that the real one lacks, so this one's may not be real."]}, "run_times": {"this_property": ["r²SCAN single point with electric field gradients, 2 runs (10 atoms, spin-polarised): 3.6 min (1,000 k-points) and 5.5 min (2,048 k-points) on 16 vCPUs (Intel Xeon)."]}}